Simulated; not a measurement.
{"formula": "AgHg2GaS4", "space_group": "I-42m", "property": "quasiparticle band gap", "method": {"name": "G₀W₀ from r²SCAN with the DFT code's correction for the incomplete basis, without phonons or spin–orbit coupling, but for the values that name the coupling", "program": "The DFT code, with the basis correction from", "known_error": "In our tests on 29 compounds of Ag, G₀W₀ from r²SCAN with the basis correction and the self-energy's diagonal alone missed 16 measured band gaps by 0.2 eV on average (by 7% in the median) and by 0.4 at worst, and was too wide in 4 and too narrow in 12. It lay from 0.27 eV below to 0.70 eV above the 13 measured optical gaps, which excitons can lower, and differed from them by 9% in the median. Spin–orbit coupling was included in those tests."}, "notes": ["For the gap with spin–orbit coupling, each band edge is moved as the coupling moves it in r²SCAN."], "values": {"band_gap_eV": 1.29, "gap_type": "direct", "valence_top_at": "Γ", "conduction_bottom_at": "Γ", "least_direct_gap_eV": 1.29, "numerical_error_eV": 0.26, "quasiparticle_weight_at_valence_top": 0.73, "quasiparticle_weight_at_conduction_bottom": 0.77, "gap_between_the_same_states_in_r²SCAN_eV": 0.53, "gap_between_the_same_states_with_bare_exchange_eV": 6.7, "band_gap_with_spin_orbit_eV": 1.27, "least_direct_gap_with_spin_orbit_eV": 1.27}, "structure": {"cell": {"a": 5.841, "c": 11.124}, "sites": [["Ag", "2a", 0, 0, 0], ["Hg", "4d", 0, 0.5, 0.25], ["Ga", "2b", 0, 0, 0.5], ["S", "8i", 0.2304, 0.2304, 0.3856]], "relaxed_in": "r²SCAN", "starting_structure": "a calculated one, made by putting other elements into a structure from the Materials Project or the Crystallography Open Database and relaxing it with the learned potential PET-OMat"}, "ground_state": {"method": "r²SCAN", "program": "dft", "energy_above_hull_meV_per_atom": 18, "band_gap_eV": 0.53, "band_gap_with_spin_orbit_eV": 0.52, "magnetic_order": "none"}, "notes_on_the_results": {"notes": ["On 128 k-points, with the screening and the empty bands cut off at 100 eV, G₀W₀'s gap is an unconverged 0.97 eV between the final edge states. Extrapolating the mesh, from 64 and 128 points, changes that by +0.06 eV. The DFT code's own correction for the incomplete basis, taken from two further runs on that finer mesh, one without it and one with it and with the program's own choice of bands and screening cutoff, changes it by +0.25 eV. The numerical error is about ±0.26 eV, mostly from the basis. The basis's share of that error isn't measured for this crystal, but is taken as 40% of the correction, and at least 0.25 eV.", "The compact d levels of Ag converge very slowly with the basis in GW, so where they form a band edge, the gap rests on the DFT code's correction for that basis, and may be off by a few tenths of an eV.", "As is usual, this G₀W₀ takes only the self-energy's diagonal, and linearises the quasiparticle equation. The weights Z are from the runs without the basis correction.", "The DFT code gives the quasiparticle levels and their correction for the basis, and our own scripts extrapolate them in k-points and interpolate them onto a denser mesh of k-points."]}, "run_times": {"this_property": ["G₀W₀@r²SCAN quasiparticle energies with their ground state (8 atoms, 32 k-points, 479 bands, 100 eV screening cutoff): 33 s on 4 vCPUs (AMD EPYC).", "G₀W₀@r²SCAN quasiparticle energies with their ground state (8 atoms, 4×4×4 k-mesh, 479 bands, 100 eV screening cutoff): 25 s on 16 vCPUs (AMD EPYC).", "G₀W₀@r²SCAN quasiparticle energies with their ground state (8 atoms, 128 k-points, 479 bands, 100 eV screening cutoff): 42 s on 16 vCPUs (AMD EPYC).", "r²SCAN single point with band energies, 2 runs (8 atoms, 147 k-points): 8 s (bands at 1 k-point) and 11 s (bands at 19 k-points) on 4 vCPUs (AMD EPYC).", "G₀W₀@r²SCAN quasiparticle energies without the basis correction, with their ground state (8 atoms, 128 k-points, 479 bands, 100 eV screening cutoff): 9.6 min on 4 vCPUs (Intel Xeon).", "G₀W₀@r²SCAN quasiparticle energies with the basis correction, with their ground state (8 atoms, 128 k-points, 294 bands, 100 eV screening cutoff): 7.5 min on 4 vCPUs (Intel Xeon).", "r²SCAN+SOC single point with band energies (8 atoms, 75 k-points, with a search for the band edges over many further k-points): 15 s on 16 vCPUs (AMD EPYC).", "Together these used 94 vCPU-minutes."]}}